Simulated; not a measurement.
{"material": "amorphous SiO₂/largely crystalline HfO₂ with an oxide layer of 50% Al and 50% Tm", "family": "dipole layers between amorphous silica and largely crystalline hafnia", "design": {"dopant": "Tm", "codopant": "Al", "share": 50}, "added_cations_1e14_per_cm2": {"Al": 3.63, "Tm": 3.63}, "method": "Learned potentials made this structure. NEP89 quenched the two films, and PET-MAD relaxed them, and then, with every mass set to 25 u, melted the middle of the stack at 5000 K, held it at 3200 K for 4.5 ps, cooled it to 1400 K in 9 ps and then to 100 K, and relaxed it. r²SCAN in our DFT code at 500 eV (PAW, Γ point, dipole correction) then relaxed it for up to 12 steps, towards 0.12 eV/Å. Atoms tagged 0 stayed where the potentials put them, and those tagged 2 moved as one body. The undoped stacks' and crystalline oxides' values were calculated beforehand in our DFT code, with the same PAW files. A threshold shift is the vacuum step of a blank, which is the same stack with a layer of HfO₂, less this stack's. The learned potential is poor for open 4f shells, so it melted Lu in place of Tm, and only the DFT relaxation tells the two apart. There Tm is trivalent, with its 4f electrons held in the core, so their levels are left out of the gap.", "check_against_measurements": "This method missed its check: for six elements, differences between mean shifts were 0.32 V off, where 0.25 was allowed and predicting no change gives 0.44. That supports a large change's direction, and not its size. The other quantities are unchecked. Measured with Al alone, in other stacks: +40 mV for each 10¹⁴/cm² (Suarez-Segovia et al., IEEE Electron Device Letters), and +0.12 V for 0.56 nm of its oxide (Zheng et al., IEEE Transactions on Electron Devices, 2022). No measured shift was compared for Tm.", "limits": "There is no silicon channel, gate metal or fixed charge, and the layer was put at the interface by hand. The potentials have no explicit long-range electrostatics. PET-MAD's energies favour large dipoles more than r²SCAN's do, so it probably exaggerates differences between layers. The slab's free faces can set its gap. The melt's height is fixed by an assumed volume for each oxide, which the added thickness mostly repeats.", "note": "This is one small glass. Its step scatters from glass to glass by 0.6 to 1.2 V, depending on the layer, so only the mean of many is a prediction. A state's shares are as our DFT code divides it among the atoms, and another division would give other shares.", "caution": "Some of these results are doubtful; see the notes after them.", "zero_of_the_shifts": "The blank only adds HfO₂ to HfO₂, which should shift nothing, yet its vacuum step lies 0.26 ± 0.05 V from that of the stack with no layer, for an unknown cause. So the zero of these shifts is unsure by about that much, and those from the blank were mostly more negative than the measured ones. This layer's mean shift is negative from the blank and positive from the stack with no layer, so the calculation doesn't show which way it moves a threshold.", "threshold_shift_of_all_cells_V": {"mean": -0.088, "standard_error": 0.086, "cells": 127, "mean_from_the_stack_with_no_layer": 0.173}, "r2SCAN": {"vacuum_step_hafnia_less_silica_eV": -0.326, "slab_gap_eV": 3.904, "highest_filled_state_shares": {"Si": 0.0, "O": 0.95, "Hf": 0.05, "Al": 0.0, "Tm": 0.0}, "lowest_empty_state_shares": {"Si": 0.11, "O": 0.65, "Hf": 0.11, "Al": 0.03, "Tm": 0.1}, "threshold_shift_V": -1.469, "largest_force_left_eV_per_angstrom": 0.112, "dopants": {"Al": {"effective_coordination_number": 4.16, "oxygen_bond_angstrom": 1.819, "share_of_its_oxygens_on_Si": 0.13, "share_of_its_oxygens_on_Hf": 0.73}, "Tm": {"effective_coordination_number": 4.98, "oxygen_bond_angstrom": 2.184, "share_of_its_oxygens_on_Si": 0.38, "share_of_its_oxygens_on_Hf": 0.56}}, "Si_O_Si_bridges": 45, "oxygens_on_one_Si": 6, "O_O_bonds": 0}, "structure_from_the_learned_potentials": {"cell_angstrom": [10.5, 10.5, 29.0], "elements": "Si O O Si O O Si O O O O O O O O O O O Si Si O Si O O O O Si Si O O Si O O Si Si O Si O Si Si O O O O Si Si O O O O O O O Si Si O O O Si Si Si O O Si O O O Si O O O Si O O O O Hf O O O O Hf O O O O Hf O O O O O O Hf O Hf O O Hf O O O O Hf Hf Hf Hf Hf O Hf Hf Hf Hf O Hf Hf Hf O Hf O O O O Hf O Hf O O O O O O O O O O Hf O O Hf O Hf O O Al Al O Tm O Al Al O O O O O O O Tm O Tm O O Tm", "tags": "00100110100011011001000010011011101100100111100001101101110010010111010111121121111211222212122221221222112121112122112211122111221212221122211211111111111111111111", "positions_angstrom": [[9.808, 4.388, 6.194], [6.827, 3.411, 7.987], [9.566, 6.602, 12.16], [0.954, 9.727, 6.641], [6.502, 7.398, 5.645], [4.959, 6.84, 10.059], [2.958, 4.468, 9.309], [2.878, 5.903, 8.549], [8.658, 7.54, 9.954], [0.759, 0.532, 5.655], [5.803, 4.938, 6.197], [9.678, 7.114, 7.649], [4.756, 5.647, 12.478], [4.003, 1.362, 11.849], [9.866, 4.404, 7.808], [3.009, 8.309, 9.438], [8.938, 1.751, 11.898], [4.779, 7.23, 7.482], [6.358, 0.833, 6.629], [7.766, 1.25, 10.864], [8.28, 4.0, 5.799], [10.03, 7.358, 6.086], [0.396, 3.266, 5.701], [7.738, 0.859, 7.528], [6.19, 4.617, 10.373], [0.888, 8.255, 5.96], [6.811, 3.658, 6.391], [10.035, 7.025, 10.676], [2.524, 9.798, 11.503], [4.859, 0.7, 7.345], [0.112, 4.3, 9.224], [2.65, 7.1, 11.828], [5.866, 2.986, 12.862], [3.263, 0.778, 7.779], [5.906, 3.427, 9.315], [2.986, 4.648, 10.919], [3.914, 7.117, 8.825], [10.159, 9.804, 7.663], [5.444, 1.486, 12.625], [6.037, 6.415, 6.84], [4.265, 3.652, 8.806], [0.19, 3.411, 12.998], [6.59, 2.149, 10.107], [1.597, 3.731, 8.926], [3.087, 5.585, 12.248], [0.844, 1.93, 6.506], [7.196, 6.24, 7.999], [6.655, 10.052, 5.648], [10.175, 5.834, 5.519], [1.274, 1.62, 11.343], [0.182, 5.767, 9.914], [2.39, 1.992, 7.069], [0.61, 8.221, 10.655], [2.691, 0.854, 11.004], [7.415, 8.677, 6.042], [6.662, 0.485, 11.914], [9.977, 3.335, 10.336], [3.095, 0.916, 9.412], [9.21, 0.554, 8.175], [8.287, 7.394, 8.417], [10.404, 2.527, 11.705], [6.299, 2.237, 5.784], [8.869, 8.301, 5.398], [2.21, 8.34, 10.876], [10.222, 1.77, 7.705], [7.9, 5.479, 14.005], [5.421, 0.758, 14.111], [5.72, 5.939, 11.146], [7.6, 8.695, 7.684], [8.719, 0.474, 9.748], [2.43, 9.941, 7.309], [8.156, 6.666, 12.938], [4.695, 0.055, 17.697], [6.532, 0.099, 19.956], [6.338, 5.328, 19.837], [6.268, 8.964, 23.591], [6.352, 4.164, 17.866], [2.925, 7.999, 19.725], [2.77, 8.967, 23.593], [6.778, 2.588, 18.8], [1.075, 8.529, 18.131], [9.568, 9.184, 18.173], [7.832, 7.97, 17.937], [4.515, 6.561, 21.588], [0.183, 5.864, 14.97], [9.741, 8.265, 16.328], [4.513, 2.564, 23.165], [9.766, 6.525, 23.55], [1.017, 9.286, 21.78], [2.766, 3.712, 23.602], [8.148, 5.222, 17.725], [6.264, 1.271, 23.536], [6.052, 3.274, 16.056], [2.767, 10.401, 22.059], [1.009, 1.316, 21.58], [6.269, 10.402, 22.063], [4.512, 1.311, 21.579], [9.682, 7.786, 19.648], [9.768, 10.406, 22.066], [9.768, 8.969, 23.597], [2.858, 6.184, 16.274], [4.518, 9.284, 21.774], [8.017, 1.315, 21.583], [4.518, 7.818, 23.169], [0.86, 1.417, 19.443], [6.318, 9.43, 18.373], [1.014, 2.564, 23.17], [4.466, 7.49, 15.991], [6.261, 3.712, 23.592], [1.128, 6.984, 19.53], [7.921, 6.67, 19.527], [9.94, 4.194, 18.374], [8.019, 7.818, 23.17], [6.256, 7.88, 19.831], [6.265, 5.152, 22.069], [2.765, 5.153, 22.075], [4.56, 6.644, 19.525], [9.684, 5.262, 19.96], [1.017, 7.82, 23.175], [9.765, 1.273, 23.54], [2.846, 8.853, 16.349], [1.318, 0.743, 17.553], [2.501, 0.234, 19.861], [9.767, 5.155, 22.076], [8.02, 6.564, 21.587], [1.017, 7.409, 15.831], [9.404, 2.404, 19.109], [2.808, 0.813, 15.162], [8.017, 4.038, 21.782], [8.021, 9.286, 21.777], [2.688, 5.477, 19.745], [2.767, 6.525, 23.546], [9.933, 0.009, 19.836], [2.763, 1.27, 23.53], [1.016, 4.039, 21.788], [6.27, 6.522, 23.54], [2.933, 9.521, 18.314], [1.058, 3.372, 15.81], [4.512, 4.035, 21.777], [8.015, 2.566, 23.169], [9.764, 3.715, 23.602], [2.61, 4.603, 17.649], [3.336, 2.8, 16.936], [1.013, 6.566, 21.592], [0.891, 4.383, 14.303], [7.869, 1.317, 19.473], [0.792, 5.776, 17.866], [4.805, 1.474, 16.123], [1.278, 3.323, 18.698], [2.738, 9.574, 14.716], [1.903, 1.885, 16.288], [4.66, 7.991, 17.94], [2.426, 4.967, 13.54], [6.943, 6.708, 11.832], [8.048, 0.076, 17.998], [5.894, 6.094, 15.768], [6.322, 8.778, 15.922], [4.241, 8.612, 14.22], [7.915, 7.14, 15.872], [4.542, 5.094, 18.082], [6.064, 4.491, 14.283], [7.947, 8.02, 13.816], [1.367, 8.595, 14.315], [6.207, 9.304, 13.892]]}, "structure_after_r2SCAN": {"cell_angstrom": [10.5, 10.5, 29.0], "elements": "Si O O Si O O Si O O O O O O O O O O O Si Si O Si O O O O Si Si O O Si O O Si Si O Si O Si Si O O O O Si Si O O O O O O O Si Si O O O Si Si Si O O Si O O O Si O O O Si O O O O Hf O O O O Hf O O O O Hf O O O O O O Hf O Hf O O Hf O O O O Hf Hf Hf Hf Hf O Hf Hf Hf Hf O Hf Hf Hf O Hf O O O O Hf O Hf O O O O O O O O O O Hf O O Hf O Hf O O Al Al O Tm O Al Al O O O O O O O Tm O Tm O O Tm", "tags": "00100110100011011001000010011011101100100111100001101101110010010111010111121121111211222212122221221222112121112122112211122111221212221122211211111111111111111111", "positions_angstrom": [[9.808, 4.388, 6.194], [6.827, 3.411, 7.987], [9.632, 6.552, 12.072], [0.954, 9.727, 6.641], [6.502, 7.398, 5.645], [4.967, 6.838, 10.039], [2.95, 4.459, 9.287], [2.878, 5.903, 8.549], [8.686, 7.559, 9.939], [0.759, 0.532, 5.655], [5.803, 4.938, 6.197], [9.678, 7.114, 7.649], [4.743, 5.619, 12.421], [3.981, 1.399, 11.771], [9.866, 4.404, 7.808], [3.036, 8.332, 9.421], [8.907, 1.74, 11.848], [4.779, 7.23, 7.482], [6.358, 0.833, 6.629], [7.751, 1.222, 10.812], [8.28, 4.0, 5.799], [10.03, 7.358, 6.086], [0.396, 3.266, 5.701], [7.738, 0.859, 7.528], [6.199, 4.596, 10.337], [0.888, 8.255, 5.96], [6.811, 3.658, 6.391], [10.084, 7.033, 10.611], [2.53, 9.812, 11.488], [4.859, 0.7, 7.345], [0.124, 4.297, 9.207], [2.659, 7.085, 11.753], [5.924, 2.962, 12.666], [3.263, 0.778, 7.779], [5.894, 3.406, 9.299], [2.971, 4.614, 10.891], [3.914, 7.117, 8.825], [10.159, 9.804, 7.663], [5.441, 1.476, 12.504], [6.037, 6.415, 6.84], [4.265, 3.652, 8.806], [0.132, 3.425, 12.923], [6.579, 2.11, 10.046], [1.598, 3.712, 8.898], [3.07, 5.575, 12.196], [0.844, 1.93, 6.506], [7.196, 6.24, 7.999], [6.655, 10.052, 5.648], [10.175, 5.834, 5.519], [1.236, 1.611, 11.295], [0.232, 5.775, 9.855], [2.39, 1.992, 7.069], [0.631, 8.249, 10.586], [2.66, 0.866, 10.974], [7.415, 8.677, 6.042], [6.641, 0.428, 11.806], [9.95, 3.332, 10.288], [3.074, 0.916, 9.393], [9.21, 0.554, 8.175], [8.287, 7.394, 8.417], [10.366, 2.519, 11.653], [6.299, 2.237, 5.784], [8.869, 8.301, 5.398], [2.222, 8.355, 10.85], [10.222, 1.77, 7.705], [7.97, 5.433, 13.868], [5.425, 0.752, 13.968], [5.716, 5.91, 11.1], [7.6, 8.695, 7.684], [8.722, 0.433, 9.733], [2.43, 9.941, 7.309], [8.208, 6.624, 12.812], [4.656, 0.028, 17.45], [6.551, 0.017, 19.628], [6.338, 5.274, 19.527], [6.255, 8.905, 23.26], [6.353, 4.113, 17.667], [2.89, 7.955, 19.417], [2.757, 8.908, 23.262], [6.742, 2.5, 18.527], [1.064, 8.46, 17.766], [9.552, 9.178, 17.867], [7.855, 7.94, 17.653], [4.502, 6.502, 21.258], [0.1, 5.932, 14.812], [9.717, 8.347, 16.004], [4.5, 2.504, 22.834], [9.753, 6.466, 23.219], [1.003, 9.227, 21.449], [2.753, 3.653, 23.272], [8.13, 5.181, 17.408], [6.251, 1.211, 23.205], [6.03, 3.26, 15.837], [2.754, 10.342, 21.728], [0.996, 1.256, 21.249], [6.255, 10.342, 21.732], [4.499, 1.252, 21.248], [9.686, 7.762, 19.343], [9.755, 10.346, 21.735], [9.755, 8.91, 23.267], [2.835, 6.228, 16.029], [4.504, 9.225, 21.443], [8.004, 1.255, 21.253], [4.505, 7.758, 22.838], [0.84, 1.401, 19.139], [6.299, 9.373, 18.042], [1.001, 2.504, 22.839], [4.442, 7.507, 15.697], [6.248, 3.653, 23.262], [1.101, 6.94, 19.223], [7.942, 6.622, 19.218], [9.952, 4.141, 18.012], [8.006, 7.758, 22.839], [6.244, 7.81, 19.491], [6.252, 5.093, 21.738], [2.752, 5.094, 21.744], [4.541, 6.618, 19.209], [9.674, 5.208, 19.616], [1.004, 7.76, 22.844], [9.752, 1.214, 23.209], [2.838, 8.895, 16.021], [1.28, 0.709, 17.249], [2.472, 0.197, 19.542], [9.754, 5.096, 21.745], [8.007, 6.504, 21.257], [1.013, 7.506, 15.587], [9.387, 2.364, 18.739], [2.759, 0.847, 14.854], [8.004, 3.978, 21.452], [8.008, 9.227, 21.446], [2.675, 5.433, 19.427], [2.754, 6.465, 23.215], [9.877, 0.0, 19.515], [2.749, 1.211, 23.2], [1.003, 3.98, 21.457], [6.257, 6.462, 23.209], [2.905, 9.485, 18.019], [0.937, 3.4, 15.677], [4.499, 3.975, 21.447], [8.002, 2.507, 22.839], [9.751, 3.655, 23.271], [2.594, 4.597, 17.384], [3.27, 2.798, 16.636], [1.0, 6.507, 21.261], [0.803, 4.44, 14.197], [7.881, 1.239, 19.149], [0.778, 5.735, 17.574], [4.771, 1.479, 15.928], [1.274, 3.292, 18.449], [2.732, 9.609, 14.392], [1.84, 1.882, 16.009], [4.615, 7.979, 17.643], [2.371, 4.962, 13.463], [6.969, 6.656, 11.739], [8.023, 0.05, 17.637], [5.876, 6.141, 15.456], [6.309, 8.784, 15.702], [4.252, 8.639, 13.918], [7.961, 7.076, 15.657], [4.54, 5.064, 17.774], [6.1, 4.476, 14.111], [7.997, 7.997, 13.634], [1.356, 8.618, 14.01], [6.254, 9.297, 13.68]]}, "notes_on_the_results": {"known_limit": "Where our DFT code holds a lanthanide's 4f shell in the core, it uses pslibrary's PAW files with an added f projector. That projector was set by agreement with VASP, so a repeat in VASP isn't wholly independent. "}, "run_times": ["melt and quench of 2 cells with the learned potential PET-MAD, 64 runs (164 atoms): 3,037 to 5,929 s each on 4 vCPUs (AMD EPYC, Intel Xeon).", "r²SCAN relaxation in our DFT code, 127 runs (164 atoms): 94 to 840 s each on 16 vCPUs (AMD EPYC, Intel Xeon).", "HSE06 single point in our DFT code, 4 runs (164 atoms): 530 to 1,198 s each on 16 vCPUs (AMD EPYC, Intel Xeon)."]}